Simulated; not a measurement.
{"formula": "AgMg2GaTe4", "space_group": "I-42m", "property": "Raman spectrum", "method": {"name": "harmonic modes at Γ, from force constants by displacements in r²SCAN+rVV10, and Born charges and Raman tensors by perturbation theory in r²SCAN, with Placzek's formula for a powder's areas at 532 nm and 300 K, off resonance", "program": "The DFT code, with our own scripts for the modes, their symmetries and their areas", "known_error": "In our tests on 40 insulators, half of 110 measured Raman lines were met within 1.4%, and nine in ten within 7%; the line of largest area was the one that is measured strongest in 8 of 10 crystals (whose spectra we took from memory), and no efficiency was set against a measured one."}, "notes": ["Strongest means of largest area. Widths aren't calculated, and a narrow line may stand taller.", "Only a few kinds of bond are examined in naming a mode's motion, so it may also stretch others.", "Stability away from Γ wasn't calculated.", "The values leave out spin–orbit coupling.", "The remaining notes are on the crystal's structure and ground state.", "r²SCAN+rVV10 puts Cu's and Ag's filled d levels too high, so such a compound's gap is typically 0.6 to 1.1 eV too narrow, and can close.", "With spin–orbit coupling a gap in r²SCAN+rVV10 is usually too narrow, so it needn't be nearer the real one than the gap without."], "caution": "Some of these results are doubtful; see the notes after them.", "values": {"lines_allowed_by_symmetry": 14, "strongest_line_cm-1": 139, "strongest_line_percent_of_area": 34, "strongest_line_efficiency_1e-9_per_cm_per_sr": 1800, "total_efficiency_1e-9_per_cm_per_sr": 5300, "lines": [{"frequency_cm-1": 38, "symmetry": "E", "area_percent_of_strongest": null, "kinetic_energy_and_motion": "Te 58%, Ag 33%"}, {"frequency_cm-1": 50, "symmetry": "B2", "area_percent_of_strongest": 4, "kinetic_energy_and_motion": "Ag 52%, Te 32%, Ga 15%"}, {"frequency_cm-1": 72, "symmetry": "B1", "area_percent_of_strongest": 5, "kinetic_energy_and_motion": "Te 79%, Mg 21%"}, {"frequency_cm-1": 74, "symmetry": "E", "area_percent_of_strongest": 40, "kinetic_energy_and_motion": "Te 70%, Ga 19%"}, {"frequency_cm-1": 119, "symmetry": "A1", "area_percent_of_strongest": 85, "kinetic_energy_and_motion": "Te 100%"}, {"frequency_cm-1": 119, "symmetry": "E", "area_percent_of_strongest": 15, "kinetic_energy_and_motion": "Ag 49%, Te 48%"}, {"frequency_cm-1": 122, "symmetry": "B2", "area_percent_of_strongest": 36, "kinetic_energy_and_motion": "Te 61%, Ag 33%"}, {"frequency_cm-1": 139, "symmetry": "A1", "area_percent_of_strongest": 100, "kinetic_energy_and_motion": "Te 100%"}, {"frequency_cm-1": 199, "symmetry": "E", "area_percent_of_strongest": 3, "kinetic_energy_and_motion": "Ga 68%, Te 31%; stretches Ga–Te"}, {"frequency_cm-1": 200, "symmetry": "B2", "area_percent_of_strongest": 3, "kinetic_energy_and_motion": "Ga 66%, Te 33%; stretches Ga–Te"}, {"frequency_cm-1": 243, "symmetry": "B1", "area_percent_of_strongest": "<1", "kinetic_energy_and_motion": "Mg 79%, Te 21%; stretches Mg–Te"}, {"frequency_cm-1": 250, "symmetry": "E", "area_percent_of_strongest": "<1", "kinetic_energy_and_motion": "Mg 82%, Te 17%; stretches Mg–Te"}, {"frequency_cm-1": 255, "symmetry": "E", "area_percent_of_strongest": 1, "kinetic_energy_and_motion": "Mg 92%; stretches Mg–Te"}, {"frequency_cm-1": 264, "symmetry": "B2", "area_percent_of_strongest": "<1", "kinetic_energy_and_motion": "Mg 92%; stretches Mg–Te"}], "optical_modes_by_where_symmetry_allows_them": {"Raman": "2A1 + 2B1", "Raman and infrared": "4B2 + 6E", "neither Raman nor infrared": "A2"}, "mean_electronic_permittivity": 6.75}, "structure": {"cell": {"a": 6.403, "c": 12.398}, "sites": [["Ag", "2a", 0, 0, 0], ["Mg", "4d", 0, 0.5, 0.25], ["Ga", "2b", 0, 0, 0.5], ["Te", "8i", 0.2383, 0.2383, 0.3792]], "relaxed_in": "r²SCAN+rVV10", "starting_structure": "a calculated one from the Alexandria database"}, "ground_state": {"method": "r²SCAN+rVV10", "program": "dft", "energy_above_hull_meV_per_atom": 15, "magnetic_order": "none"}, "notes_on_the_results": {"notes": ["Its lines under 50 cm⁻¹ aren't counted among the strongest, in the shares or in the efficiencies. They lie close to the laser's own line, and their areas go nearly as the inverse square of an unsure frequency. As calculated, and in percent of the strongest line above 50 cm⁻¹, the area is 19 at 38 cm⁻¹.", "The line at 119 cm⁻¹ is 85% as strong as the strongest, so a small error could make them change places.", "In the vibration at 139 cm⁻¹, with the largest move of an atom taken as 0.1 Å, the first-order changes of length include +0.10 Å for Ga–Te (2.63 Å long) and −0.05 Å for Mg–Te (2.78 Å long).", "With a least direct gap of only 1.75 eV in r²SCAN+rVV10, the Raman strengths are rough, and in our test a gap of 1.2 eV gave ZnO the wrong strongest line. They grow fast as a gap narrows, so any error in the gap shows in them, and a laser of 2.33 eV that is near the real gap, or above it, gives other strengths, by resonance.", "Polar modes are given at their transverse frequencies, with only the Raman area that is scattered within about 15 cm⁻¹ of those. Their longitudinal and oblique waves scatter at other frequencies, up to 287 cm⁻¹, and are left out of the lines, the total and the shares."]}, "run_times": {"this_property": ["r²SCAN+rVV10 finite-difference Γ-point phonons with their ground state (8 atoms, 75 k-points): 54 s on 16 vCPUs (AMD EPYC).", "r²SCAN DFPT permittivity and Born charges with their ground state (8 atoms, 75 k-points, 7×7×7 k-mesh for the density and further k-points of its own for the field's response): 56 s on 16 vCPUs (AMD EPYC).", "r²SCAN DFPT Raman tensors and χ⁽²⁾ with their ground state (8 atoms, 4×4×4 k-mesh, 9×9×9 k-mesh for the density and further k-points of its own for the field's response): 5.2 min on 16 vCPUs (AMD EPYC).", "Together these used 1.9 vCPU-hours."]}}